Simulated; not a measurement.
{"formula": "KCuF3", "space_group": "I4/mcm", "property": "relaxed structure and ground state", "method": {"name": "r²SCAN+rVV10", "program": "dft", "in_general": "The crystal is relaxed with density functional theory in a plane-wave PAW code, using r²SCAN+rVV10, with spin. That is r²SCAN, a meta-GGA functional, with the nonlocal rVV10 term for dispersion forces. DFT starts from a learned potential's guess (PET-MAD or PET-OMat) where that lies near the starting structure, and from the starting structure too where the guess goes far. A few collinear magnetic orders are tried wherever a moment survives, and the relaxation keeps the starting symmetry unless such an order lowers it. All this is at 0 K, for perfectly ordered crystals, without zero-point energy, spin–orbit coupling or a Hubbard U."}, "values": {"volume_Å3_per_atom": 13.01, "density_g_per_cm3": 4.08, "formation_energy_eV_per_atom": -2.426, "cohesive_energy_eV_per_atom": 3.97, "band_gap_eV": 1.18, "least_direct_gap_eV": 1.27, "magnetic_order": "antiferromagnetic", "net_spin_moment_μB_per_formula_unit": 0.0, "largest_atomic_spin_moment_μB": 0.73}, "structure": {"cell": {"a": 5.778, "c": 7.793}, "sites": [["K", "4a", 0, 0, 0.25], ["Cu", "4d", 0, 0.5, 0], ["F", "4b", 0, 0.5, 0.25], ["F", "8h", 0.2306, 0.7306, 0]], "relaxed_in": "r²SCAN+rVV10", "starting_structure": "a measured one from the Crystallography Open Database", "before_relaxation": {"space_group": "I4/mcm", "cell": {"a": 5.86, "c": 7.853}, "sites": [["K", "4a", 0, 0, 0.25], ["Cu", "4d", 0, 0.5, 0], ["F", "4b", 0, 0.5, 0.25], ["F", "8h", 0.223, 0.723, 0]]}}, "measured": ["Measured at an unlisted temperature: a = 5.860 Å and c = 7.853 Å (Physics and Chemistry of Minerals 23, 141, 1996; COD 9006349). The relaxed volume is 3.5% smaller. In the measured cell, the relaxed fractional coordinates put every atom within 0.07 Å of its measured place."], "notes_on_the_results": {"notes": ["Relaxed KCuF₃: space group I4/mcm, 10 atoms in the primitive cell, 13.01 Å³ per atom, 4.08 g/cm³", "Neighbours: K has 12 F (8 at 2.83 and 4 at 2.89 Å) [KF₁₂ cuboctahedron]. Cu has 6 F (2 at 1.88, 2 at 1.95 and 2 at 2.20 Å) [CuF₆ octahedron, uneven bonds]. F1 has 2 Cu at 1.95 Å (180° apart) and 4 K at 2.89 Å. F2 has 2 Cu at 1.88 and 2.20 Å (180° apart) and 4 K at 2.83 Å. The shortest K–Cu distance is 3.48 Å, K–K 3.90 Å and Cu–Cu 3.90 Å.", "Formation energy: −2.426 eV per atom, from bcc K (space group Im-3m), fcc Cu (space group Fm-3m) and F₂ molecules.", "Magnetism: antiferromagnetic, with no net moment. Spins are opposed in all of the Cu–Cu pairs at 3.90 Å and in none at 4.09 Å. The spins form alternating (001) layers, 3.9 Å apart. The pairs that F bridges at over 140° are Cu–F–Cu at 3.90 Å (180°), all opposed; and Cu–F–Cu at 4.09 Å (180°), all parallel. The moments within atomic spheres, whose radii are about 0.4 of each atom's shortest bond and so grow with it, are Cu ±0.73, F2 ±0.06 μB.", "This is the lowest state found from eight collinear starts. On the structure relaxed from parallel spins, rougher runs with fewer k-points give the states these energies in meV per Cu, by the share of Cu–Cu pairs that are opposed: this order (all at 3.94 Å and none at 4.06 Å), −47; all at 3.94 Å and half at 4.06 Å, −29; half at 3.94 Å and half at 4.06 Å, −16.3; all at 3.94 Å and all at 4.06 Å, −11.9; parallel, 0. With each relaxed and with the full k-points, this state lies 51 meV per Cu below parallel spins. The list leaves out further states, from −1.6 up.", "Band gap (r²SCAN+rVV10): 1.18 eV, indirect. The least direct gap is 1.27 eV. That is in the zone of the magnetic cell, which is twice as large as the crystal's primitive cell and folds its bands."]}, "run_times": {"this_calculation": ["r²SCAN+rVV10 single point, 8 runs: from 5 s (10 atoms, 5×5×5 k-mesh, light settings) to 10 s (20 atoms, 54 k-points, spin-polarised, light settings) on 4 vCPUs, summing to 63 s.", "r²SCAN+rVV10 single point, 5 runs (spin-polarised): from 5 s (10 atoms, 8×8×8 k-mesh) to 8 s (20 atoms, 64 k-points, light settings) on 16 vCPUs, summing to 32 s.", "r²SCAN+rVV10 relaxation, 3 runs (spin-polarised): from 5 s (10 atoms, 7×7×7 k-mesh, 2 steps) to 13 s (10 atoms, 7×7×7 k-mesh, 7 steps) on 16 vCPUs, summing to 29 s.", "r²SCAN+rVV10 single point with band energies, 3 runs (20 atoms, 150 k-points, spin-polarised): from 7 s (bands at 10 k-points) to 17 s (bands at 45 k-points) on 16 vCPUs, summing to 32 s.", "Together these used 29 vCPU-minutes."]}}